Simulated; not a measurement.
{"formula": "Ce3UN6", "space_group": "R-3", "property": "orbital make-up of the electronic states", "method": {"name": "r²SCAN, with Löwdin's projections of the states", "program": "our DFT code", "known_error": "In our tests on 61 crystals, our DFT code and VASP agreed within 0.05 eV on a centre and 1 point on a share nine times in ten, but another choice of orbitals often changes a share by 10 to 60% of itself, and typically moves a centre by 0.1 eV, or by 0.3 for an early metal's d and 0.7 for a metal's p."}, "notes": ["Our DFT code projects the states on free atoms' orbitals, made orthogonal by Löwdin's method, and our own script averages over energy, so counts and shares are approximate.", "A shell's centre is the mean energy of the middle 80% of its filled states, over all its element's atoms, and its marks are the means around their 10% and 90% points. Its count includes its share of the bonds, so a formally empty shell has one too.", "What a shell has below the lowest energy that is counted, as in the 2s bands of N, O and F, is left out, so its count can be short.", "Energies are from the valence-band top, and states are counted down to −12 eV. A shell may have gaps between its marks, so its centre is a mean and needn't be a level. Weight in a distant band can pull a mark far out, and the centre too.", "In reality the 5f states of U are much changed by spin–orbit coupling and by correlation, which are left out, so their figures are only a rough guide.", "The shares of the highest filled and the lowest empty state are means over any states that are degenerate with them. Those within 0.3 eV can differ, since a flatter band nearby can outweigh that state.", "The rest of the states lies in shells that aren't named, such as most elements' outer s, or in no orbital, as between the atoms. Most metals' empty p shells aren't projected on, so their neighbours' counts and shares take in part of that weight.", "The d shells of Ce and U are wide enough to take in part of the neighbours' states, so their weight in the filled states can be too high.", "These states are calculated without spin–orbit coupling, which would split Ce 4f.", "The remaining notes are on the crystal's structure and ground state.", "In our tests against measurement, r²SCAN bound U₂N₃ too strongly, by 0.12 to 0.15 eV per atom, though it had UN's formation energy right.", "The gap in r²SCAN is typically 20 to 30% too narrow, by our tests.", "With spin–orbit coupling a gap in r²SCAN is usually too narrow, so it needn't be nearer the real one than the gap without."], "structure": {"cell": {"a": 9.811, "c": 11.572}, "sites": [["Ce", "18f", 0.036, 0.2658, 0.2133], ["U", "3a", 0, 0, 0], ["U", "3b", 0, 0, 0.5], ["N", "18f", 0.0271, 0.1811, 0.8783], ["N", "18f", 0.0363, 0.2111, 0.4091]], "relaxed_in": "r²SCAN", "starting_structure": "a calculated one from the Alexandria database"}, "values": {"filled_shells": {"Ce 5d": {"electrons_per_atom": 1.7, "centre_eV": -2.27, "lower_mark_eV": -7.6, "upper_mark_eV": -0.7}, "Ce 4f": {"electrons_per_atom": 0.9, "centre_eV": -0.88, "lower_mark_eV": -2.4, "upper_mark_eV": -0.1}, "U 6d": {"electrons_per_atom": 2.0, "centre_eV": -2.58, "lower_mark_eV": -5.7, "upper_mark_eV": -1.5}, "U 5f": {"electrons_per_atom": 2.6, "centre_eV": -1.2, "lower_mark_eV": -3.4, "upper_mark_eV": -0.3}, "N 2p": {"electrons_per_atom": 3.7, "centre_eV": -1.62, "lower_mark_eV": -3.0, "upper_mark_eV": -0.3}}, "shares_within_0.3_eV_of_the_valence_band_top_percent": {"N 2p": 60, "Ce 4f": 21, "U 5f": 8, "Ce 5d": 4, "U 6d": 1, "the rest": 6}, "shares_within_0.3_eV_of_the_conduction_band_bottom_percent": {"Ce 4f": 92, "U 5f": 5, "Ce 5d": 2}, "shares_of_the_highest_filled_state_percent": {"N 2p": 61, "Ce 4f": 25, "U 5f": 5, "Ce 5d": 3, "the rest": 5}, "shares_of_the_lowest_empty_state_percent": {"Ce 4f": 94, "U 6d": 1, "N 2p": 1, "the rest": 4}}, "ground_state": {"method": "r²SCAN", "program": "our DFT code", "energy_above_hull_meV_per_atom": 0, "magnetic_order": "none"}, "run_times": {"this_property": ["Our DFT code, r²SCAN single point with density of states (20 atoms, 4×4×4 k-mesh, 8×8×8 k-mesh for the density of states): 49 s on 16 vCPUs (Intel Xeon)."]}}